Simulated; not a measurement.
{"formula": "CsCe2Te6", "space_group": "Amm2", "property": "relaxed structure and formation energy", "method": {"name": "r²SCAN+rVV10", "program": "dft", "known_error": "On compounds with a large volume per atom in our tests, it missed measured formation enthalpies by 0.06 eV per atom and volumes by 1.7% on average. Its competing phases and elements may have used any of our builds. Put on one zero, their energies agreed within 0.13 meV per atom in nine of ten, but about one magnetic run in fifty ended in another state."}, "notes": ["A learned potential took the relaxation's first steps, and DFT finished it. No distortion of lower symmetry was looked for, except any that an order of spins or orbitals brings, so the crystal may be unstable against one.", "The values with spin–orbit coupling rest on a further run, with no atom moved and the spins started along c. All the others leave it out.", "The hull is built from a list of measured and predicted phases of these elements, in the same method. Most of those were relaxed by a learned potential and then loosely by DFT, which in a few left the potential's cell as it was.", "The states at the Fermi level are averaged over about 0.1 eV.", "A label such as Ce1 counts that element's sites, in the structure's order.", "The formation energy is relative to bcc Cs, fcc Ce and trigonal Te.", "Our list of phases has no other structure of this formula, so none was compared.", "r²SCAN leaves the 4f electron of trivalent Ce at the Fermi level, which can make an insulator a metal. A partly filled 4f shell has several states in r²SCAN, and a calculation can end in one that is up to 0.1 eV per atom above the lowest.", "r²SCAN+rVV10 can give a metal moments that are too large, or that the real one lacks, and can choose the wrong order.", "The moment on Ce is the spin alone, without the orbital moment, which opposes the spin and is usually larger."], "caution": "Some of these results are doubtful; see the notes after them.", "values": {"formation_energy_eV_per_atom": -1.232, "energy_above_hull_meV_per_atom": 48, "cohesive_energy_eV_per_atom": 3.95, "band_gap_eV": 0.0, "states_at_fermi_level_per_eV_per_atom": 0.66, "unenhanced_sommerfeld_coefficient_mJ_per_K2_per_mol_of_atoms": 1.55, "density_g_per_cm3": 5.79, "volume_Å3_per_atom": 37.55, "magnetic_order": "ferromagnetic", "kind_of_order_is_decided_in_this_method": false, "net_moment_μB_per_formula_unit": 0.6, "formation_energy_with_spin_orbit_eV_per_atom": -1.236, "band_gap_with_spin_orbit_eV": 0.0, "states_at_fermi_level_with_spin_orbit_per_eV_per_atom": 0.71, "dimensions_of_bonding": 3, "is_polar": true, "nearest_neighbours_Å": {"Te–Te": 2.89, "Ce–Te": 3.11, "Cs–Te": 3.84}, "neighbours": {"Cs": "8 Te (4 at 3.84 and 4 at 3.95 Å)", "Ce1": "8 Te (2 at 3.11, 2 at 3.18 and 4 at 3.22 Å)", "Ce2": "8 Te (2 at 3.19 and 6 at 3.22 Å)", "Te1 and Te2": "4 Ce at 3.11 to 3.22 Å", "Te3 and Te4": "2 Te at 2.89 to 3.17 Å, 2 Ce at 3.22 Å and 2 Cs at 3.84 to 3.95 Å"}, "lowest_mixture_of_other_formulas": [{"formula": "CeTe3", "space_group": "Cmcm", "share_of_atoms": 0.622, "formation_energy_eV_per_atom": -1.173, "structure_is_from": "the Materials Project"}, {"formula": "CsCeTe2", "space_group": "R-3m", "share_of_atoms": 0.267, "formation_energy_eV_per_atom": -1.679, "structure_is_by_analogy": true}, {"formula": "Cs2Te3", "space_group": "Cmc2_1", "share_of_atoms": 0.111, "formation_energy_eV_per_atom": -0.924, "structure_is_from": "the Materials Project"}], "energy_above_that_mixture_meV_per_atom": 48}, "structure": {"cell": {"a": 6.064, "b": 4.426, "c": 25.183}, "sites": [["Cs", "2a", 0, 0, 0], ["Ce", "2a", 0, 0, 0.1895], ["Ce", "2b", 0.5, 0, 0.8195], ["Te", "2a", 0, 0, 0.7764], ["Te", "2b", 0.5, 0, 0.2282], ["Te", "4c", 0.2384, 0, 0.6164], ["Te", "4c", 0.2608, 0, 0.3925]], "relaxed_in": "r²SCAN+rVV10", "before_relaxation": {"source": "a calculated one, made by putting other elements into a structure from the Materials Project or the Crystallography Open Database and relaxing it with the learned potential PET-OMat", "space_group": "Amm2", "cell": {"a": 6.147, "b": 4.481, "c": 25.317}, "sites": [["Cs", "2a", 0, 0, 0], ["Ce", "2a", 0, 0, 0.1888], ["Ce", "2b", 0.5, 0, 0.8184], ["Te", "2a", 0, 0, 0.7775], ["Te", "2b", 0.5, 0, 0.2301], ["Te", "4c", 0.2388, 0, 0.6184], ["Te", "4c", 0.2624, 0, 0.3886]]}}, "notes_on_the_results": {"notes": ["Through its 8 Te, each Ce shares faces with 2 Ce, edges with 4 Ce, and corners with 2 Ce. That count leaves out Cs.", "The magnetic order is undecided, since no other order was obtained on this structure."]}, "run_times": {"relaxation_and_ground_state": ["r²SCAN+rVV10 single point, 2 runs (9 atoms): 18 s (36 k-points, spin-polarised) and 21 s (189 k-points, light settings) on 4 vCPUs.", "r²SCAN+rVV10 single point, 5 runs (spin-polarised, light settings): from 20 s (9 atoms, 189 k-points) to 4.6 min (18 atoms, 80 k-points) on 16 vCPUs (Intel Xeon), summing to 11 min.", "r²SCAN+rVV10 relaxation, 4 runs (spin-polarised): from 6.3 min (9 atoms, 120 k-points, 7 steps) to 18 min (9 atoms, 336 k-points, 10 steps) on 16 vCPUs, summing to 41 min.", "r²SCAN+rVV10 relaxation, 6 runs (18 atoms, spin-polarised): from 6.9 min (63 k-points, 5 steps) to 64 min (144 k-points, 13 steps) on 32 vCPUs (AMD EPYC), summing to 2.2 h.", "r²SCAN+rVV10 single point, 11 runs (spin-polarised): from 99 s (9 atoms, 160 k-points, light settings) to 56 min (18 atoms, 135 k-points) on 16 vCPUs, summing to 1.8 h.", "r²SCAN+rVV10 relaxation, 5 runs (18 atoms, spin-polarised): from 56 s (81 k-points, 7 steps) to 6.8 min (60 k-points, 7 steps) on 16 vCPUs, summing to 16 min.", "r²SCAN+rVV10 single point with band energies, 5 runs (9 atoms, 270 k-points, spin-polarised): from 5.6 min (bands at 10 k-points) to 14 min (bands at 213 k-points) on 16 vCPUs, summing to 56 min.", "r²SCAN+rVV10 single point with density of states (9 atoms, 70 k-points, 560-point k-mesh for the density of states, spin-polarised): 37 s on 16 vCPUs (Intel Xeon).", "r²SCAN+rVV10+SOC single point with density of states (9 atoms, 70 k-points, 560-point k-mesh for the density of states): 6.3 min on 16 vCPUs (Intel Xeon).", "Together these used 136 vCPU-hours."]}}